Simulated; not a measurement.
{"formula": "AuGaO2", "space_group": "R-3m", "property": "elastic stiffness", "method": {"name": "r²SCAN, from the stresses under strains of about 1% with the atoms relaxed, at 0 K", "program": "dft", "known_error": "In our tests of r²SCAN on semiconductors and insulators without moments, the bulk modulus was typically 6% from the measured one (167 crystals), and the shear modulus 4%, mostly too high (57)."}, "notes": ["The constants are the independent ones, in Voigt's notation, with x along a and y in the plane of a and b.", "The first three moduli are a polycrystal's, as Hill's means of Reuss's and Voigt's bounds, and they give the sound speeds and the Debye temperature. The hydrostatic bulk modulus is a single crystal's, in the limit of zero pressure. The minimum conductivity is Cahill's estimate of what vibrations alone would carry in the same solid fully disordered, at high temperature, and isn't the crystal's.", "An elastically stable crystal can still have unstable vibrations.", "The values leave out spin–orbit coupling."], "caution": "Some of these results are doubtful; see the notes after them.", "values": {"bulk_modulus_GPa": 179, "shear_modulus_GPa": 60.1, "young_modulus_GPa": 162, "poisson_ratio": 0.35, "elastically_stable": true, "elastic_constants_GPa": {"C11": 268, "C12": 105, "C13": 111, "C33": 467, "C44": 28.0, "C14": 4.5}, "density_g_per_cm3": 10.3, "hydrostatic_bulk_modulus_GPa": 173, "bulk_modulus_bounds_GPa": [173, 184], "shear_modulus_bounds_GPa": [47.9, 72.3], "universal_anisotropy_index": 2.6, "bulk_over_shear_modulus": 2.98, "young_moduli_along_x_y_z_GPa": [214, 214, 400], "linear_compressibilities_along_x_y_z_per_TPa": [2.38, 2.38, 1.01], "longitudinal_sound_speed_km_per_s": 5.01, "transverse_sound_speed_km_per_s": 2.41, "mean_sound_speed_km_per_s": 2.71, "debye_temperature_K": 353, "minimum_lattice_thermal_conductivity_W_per_m_K": 1.0}, "structure": {"cell": {"a": 3.003, "c": 18.48}, "sites": [["Au", "3a", 0, 0, 0], ["Ga", "3b", 0, 0, 0.5], ["O", "6c", 0, 0, 0.1132]], "relaxed_in": "r²SCAN", "starting_structure": "a calculated one from the Open Quantum Materials Database"}, "ground_state": {"method": "r²SCAN", "program": "dft", "energy_above_hull_meV_per_atom": 3, "magnetic_order": "none"}, "notes_on_the_results": {"notes": ["The crystal is so anisotropic that its polycrystal's shear modulus, and what follows from that, is only a rough guide.", "The remaining notes are on the crystal's structure and ground state.", "In r²SCAN, a gap as narrow as this crystal's is often half the real one, or less."]}, "run_times": {"this_property": ["r²SCAN relaxation in a fixed cell for the elastic constants, 4 runs (4 atoms, 24×24×24 k-mesh, 3 steps): 83 s to 2.2 min each on 16 vCPUs, summing to 7.0 min."]}}